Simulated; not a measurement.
{"step": "SiBrCl2* → SiBrCl* + Cl*", "face": "NbSi₂(10-12)", "about": "Part of a network of reactions for the thermal atomic layer deposition of NbSi2 on itself. The slab was cut from the crystal at rev-vdW-DF2's lattice (a = 4.810, c = 6.607 Å), and is 7.6 Å thick, with its lowest 52% of atoms held and Si outermost. In rev-vdW-DF2 it had the lowest surface energy, by only 1 to 3%, of 24 endings of 6 low-index faces that aren't polar, each in its smallest cell, at chemical potentials midway between those of the film's equilibria with its two neighbouring solids. In rev-vdW-DF2's tests of this slab with Cl, CO and an adatom, a finer k-mesh than the energies' moved an energy of adsorption by up to 0.006 eV (0.5%), a wider cell (where the site was the same) by 0.01 eV (1.0%), and more held layers by 0.03 eV (2.5%), where the percentages are of those energies' mean size.", "method": "Plane-wave PAW DFT in our DFT code. rev-vdW-DF2 made the structures and vibrations, from starts that learned potentials proposed, and r²SCAN+rVV10, optB88-vdW and RPBE are single points on those structures. optB88-vdW is close kin to rev-vdW-DF2, so their agreement shows little, and RPBE has no dispersion, so it binds large fragments too weakly. A star marks what is adsorbed. Each fragment is alone in its cell on a clean face, where a film that grows is crowded and rough. Energies are electronic, with no zero-point energy unless they say so. The slab is Nb27Si60, with its lowest 45 atoms held, in a cell of 1.53 nm² by 25 Å, with a dipole correction. Its k-mesh is 2×2 shifted for structures and 3×3 shifted for energies, which are extrapolated from a Gaussian smearing of 0.2 eV. Each energy had a search for lower electronic states. rev-vdW-DF2's also tested for a magnet, and the other methods have spin only where it found one. Wavenumbers are with the slab held still, so by the reduced mass the stretch of a bond to one of its atoms is too low, by up to about half where that atom is much the lighter. Reactants and products are each at their lowest found, and apart, from runs that aren't among those timed here. Atoms count as bonded within 1.22 times the sum of their covalent radii plus 0.1 Å, and hollows of different stacking aren't told apart.", "search": "The learned potential PET-MAD began 18 scans and 40 guesses with the bonds half made, and refined the lowest, which it also tried at 24 other places. Another learned potential climbed from 32 copies of the lowest tops. DFT tried 4 of the lowest paths, and a lower one may exist. Moves between sites and conformers are taken to be faster than the step. One calculator jumped between all these structures, which is the likely cause of any warning on its trajectory's energy.", "known_errors": ["Against 15 barriers of small molecules on Ru, Rh, Ir and NiAl, derived from measurements (three are those of functionals that match molecular beams, one of them RPBE), the mean absolute error was 0.41 eV (46% of the mean size) in rev-vdW-DF2, 0.50 (55%) in r²SCAN+rVV10, 0.35 (39%) in optB88-vdW and 0.16 (18%) in RPBE. On average rev-vdW-DF2 put the 7 from the gas 0.56 eV (77%) too low, the 5 splittings on the surface 0.29 eV (31%) too low and the 3 recombinations 0.28 eV (22%) too high. In rev-vdW-DF2, 29 differences between them of over 0.2 eV (0.87 on average) were 58% off, and 86% had the right sign. So rev-vdW-DF2 missed our pass mark (0.2 eV and 25%, with differences under 50% off and 85% right in sign). RPBE met it. Trends between faces are barely tested. No measured case had a halogen, a precursor or a large ligand, or was on Mo or a silicide.", "A random 162 steps were searched again on PET-MAD alone, about three times as hard and from another seed. In rev-vdW-DF2 its top was over 0.1 eV lower (about 14% of a typical barrier) in 24, and that much higher in 11. Only 10 of the lower ones were converged saddles that lead to the products, and those were at most 0.5 eV lower.", "As a test of the program alone, VASP made r²SCAN+rVV10 single points on the same structures for 1099 steps of smaller fragments without spin. Its barriers differed from our DFT code's by a mean 0.004 eV (0.6% of their mean size), and by at most 0.03."], "outcome": "The top is a saddle that was converged on DFT's forces, with a negative curvature along its mode. DFT relaxations from its two sides gave the structures before and after it. Those could stop at 0.05 eV/Å, so either may be a shelf and no true minimum.", "top_above_the_reactants_eV": {"rev-vdW-DF2": 0.2, "r²SCAN+rVV10": 0.24, "optB88-vdW": 0.23, "RPBE": 0.27, "range": "0.07 eV, 30% of their mean size (0.04 eV without RPBE)"}, "reaction_energy_eV": {"rev-vdW-DF2": -0.31, "r²SCAN+rVV10": -0.41, "optB88-vdW": -0.25, "RPBE": -0.23, "range": "0.18 eV, 60% of their mean size (0.16 eV without RPBE)", "signs": "agree"}, "rates": {"about": "By transition-state theory, at kT/h over the highest in free energy of the top and the two sides, with no tunnelling, diffusion or count of equivalent paths. Where two fragments meet, a constant is per site, and is to be multiplied by both coverages. The adsorbate's atoms vibrate harmonically on a rigid slab, with imaginary modes and those under 50 cm⁻¹ raised to that, which understates the entropy of what is loosely bound.", "°C": [200, 300, 400], "forward": {"rev-vdW-DF2_zero_point_change_to_the_top_eV": -0.01, "rev-vdW-DF2_prefactor_over_the_top_at_300_°C_per_s": "1.8e+12", "log10_rate_constant_per_s": {"rev-vdW-DF2": [10.2, 10.6, 10.9], "r²SCAN+rVV10": [9.8, 10.3, 10.6], "optB88-vdW": [9.9, 10.3, 10.6], "RPBE": [9.4, 9.9, 10.3], "range": [0.8, 0.7, 0.6], "range_without_RPBE": [0.4, 0.3, 0.3]}}, "backward": {"rev-vdW-DF2_zero_point_change_to_the_top_eV": -0.01, "rev-vdW-DF2_prefactor_over_the_top_at_300_°C_per_s": "2.2e+12", "log10_rate_constant_per_s": {"rev-vdW-DF2": [7.0, 7.9, 8.6], "r²SCAN+rVV10": [5.5, 6.7, 7.5], "optB88-vdW": [7.3, 8.2, 8.8], "RPBE": [7.0, 7.9, 8.6], "range": [1.8, 1.5, 1.3], "range_without_RPBE": [1.8, 1.5, 1.3]}}}, "in_rev-vdW-DF2": {"apart": {"SiBrCl2*": "Si to 1 Nb; Br to 1 Nb", "Cl*": "Cl to 1 Nb and 1 Si", "SiBrCl*": "Si to 1 Nb and 1 Si; Br to 1 Nb"}, "along_the_path": {"before": {"eV_against_the_top_on_the_structures_mesh": 0.0, "parting_Cl1–Si2_Å": 2.3, "bonded": "Cl to 1 Nb; Si to 1 Nb"}, "top": {"eV_against_the_top_on_the_structures_mesh": 0.0, "parting_Cl1–Si2_Å": 2.41, "bonded": "Cl to 1 Nb and 1 Si; Si to 1 Nb"}, "after": {"eV_against_the_top_on_the_structures_mesh": -0.44, "parting_Cl1–Si2_Å": 4.09, "bonded": "Cl to 1 Nb and 1 Si; Si to 1 Nb and 1 Si"}}, "at_the_top": {"bonds_to_the_slab_Å": {"Cl1–Si(s)": [2.65], "Cl1–Nb(s)": [2.67], "Si2–Nb(s)": [2.58]}, "own_bonds_Å": {"Cl1–Si2": 2.41, "Si2–Cl3": 2.1, "Si2–Br4": 2.31}, "bader_charge_e": -0.64, "bader_charges_e": {"Cl1": -0.63, "Si2": 1.31, "Cl3": -0.72, "Br4": -0.59}, "work_function_eV": {"clean": 4.98, "with_it": 5.11}, "d_band_centre_of_the_bonded_atoms_when_clean_eV": 0.62, "largest_move_of_a_slab_atom_Å": 0.23, "wavenumbers_cm-1": "27i 29 48 77 96 124 138 152 182 233 365 471", "structure_Å": "Cl1 0.00 0.00 1.71; Si2 -0.38 2.37 1.42; Cl3 -2.03 2.61 2.70; Br4 1.31 2.92 2.89; Nb(s) 1.16 -0.15 -0.69; Si(s) -1.20 -1.43 -0.17; Nb(s) -0.24 2.75 -1.13"}}, "run_times": ["a search for a fragment's poses with the learned potential PET-MAD (91 atoms): 466 s on 16 vCPUs (AMD EPYC).", "a search for a step's saddles with the learned potential PET-MAD (91 atoms): 831 s on 16 vCPUs (AMD EPYC).", "rev-vdW-DF2 search for a saddle and its ends in our DFT code, with the learned potential PET-MAD choosing the steps, 2 runs (91 atoms): 202 to 1,277 s each on 16 vCPUs (AMD EPYC, Intel Xeon).", "rev-vdW-DF2 relaxation of a slab in our DFT code (87 atoms): 33 s on 16 vCPUs (AMD EPYC).", "rev-vdW-DF2 single point on a slab in our DFT code, with a search for lower electronic states, 3 runs (87 to 91 atoms): 16 to 195 s each on 16 vCPUs (AMD EPYC).", "r²SCAN+rVV10 single point on a slab in our DFT code, with a search for lower electronic states, 2 runs (87 to 91 atoms): 89 to 104 s each on 16 vCPUs (AMD EPYC).", "optB88-vdW single point on a slab in our DFT code, with a search for lower electronic states, 2 runs (87 to 91 atoms): 48 to 75 s each on 16 vCPUs (AMD EPYC, Intel Xeon).", "RPBE single point on a slab in our DFT code, with a search for lower electronic states, 2 runs (87 to 91 atoms): 24 to 53 s each on 16 vCPUs (AMD EPYC).", "searches for saddles and their ends with a learned potential, and not DFT (91 atoms): 22 s on one shared H100.", "rev-vdW-DF2 force constants of an adsorbate by finite differences in our DFT code (91 atoms): 856 s on 16 vCPUs (Intel Xeon)."]}